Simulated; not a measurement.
{"formula": "C3H7NS", "space_group": "P2_12_12_1", "property": "relaxed structure and formation energy", "method": {"name": "r²SCAN+rVV10", "program": "dft", "known_error": "On molecular and organic crystals with hydrogen in our tests, none with a Hubbard U, it put 14 formation energies 0.1 eV per atom below their measured enthalpies, and made volumes 5% too small, on average. Its competing phases and elements may have used any of our builds. Put on one zero, their energies agreed within 0.13 meV per atom in nine of ten, but about one magnetic run in fifty ended in another state."}, "notes": ["A learned potential took the relaxation's first steps, and DFT finished it. No distortion of lower symmetry was looked for, except any that an order of spins or orbitals brings, so the crystal may be unstable against one.", "The hull is built from a list of measured and predicted phases of these elements, in the same method. Most of those were relaxed by a learned potential and then loosely by DFT, which in a few left the potential's cell as it was.", "The formation energy leaves out zero-point energy, which matters with so much hydrogen.", "The cohesive energy is relative to free atoms, and not to free molecules.", "An organic compound can lie far above the hull and still keep, since its bonds change only over high barriers.", "The groups are judged by their atoms' distances, and leave out bonds to metals.", "A label such as C1 counts that element's sites, in the structure's order.", "The formation energy is relative to graphite, H₂ molecules, N₂ molecules and orthorhombic S₈.", "In a crystal of molecules, the gap in r²SCAN+rVV10 was typically 35 to 45% narrower than by G₀W₀ in our tests."], "structure": {"cell": {"a": 4.698, "b": 5.878, "c": 16.627}, "sites": [["C", "4a", 0.1416, 0.2269, 0.4128], ["C", "4a", 0.1586, 0.6498, 0.2049], ["C", "4a", 0.1731, 0.402, 0.0869], ["H", "4a", -0.0269, 0.653, 0.2447], ["H", "4a", 0.0605, 0.4009, 0.4169], ["H", "4a", 0.0801, 0.3779, 0.0272], ["H", "4a", 0.191, 0.1616, 0.4726], ["H", "4a", 0.1653, 0.7727, 0.8763], ["H", "4a", 0.1839, 0.4697, 0.7274], ["H", "4a", 0.2491, 0.8209, 0.2028], ["N", "4a", 0.0718, 0.5825, 0.1246], ["S", "4a", 0.0807, 0.7807, 0.6197]], "relaxed_in": "r²SCAN+rVV10", "before_relaxation": {"source": "a measured one from the Crystallography Open Database", "space_group": "P2_12_12_1", "cell": {"a": 4.749, "b": 5.971, "c": 17.017}, "sites": [["C", "4a", 0.1244, 0.199, 0.4159], ["C", "4a", 0.1633, 0.6207, 0.2022], ["C", "4a", 0.1857, 0.3775, 0.0869], ["H", "4a", 0.008, 0.615, 0.2356], ["H", "4a", 0.068, 0.3559, 0.42], ["H", "4a", 0.1079, 0.3599, 0.0355], ["H", "4a", 0.162, 0.1406, 0.4706], ["H", "4a", 0.194, 0.8077, 0.8851], ["H", "4a", 0.196, 0.484, 0.7222], ["H", "4a", 0.242, 0.7696, 0.2007], ["N", "4a", 0.0838, 0.5562, 0.1227], ["S", "4a", 0.0783, 0.8044, 0.6212]]}}, "values": {"formation_energy_eV_per_atom": -0.116, "energy_above_hull_meV_per_atom": 141, "cohesive_energy_eV_per_atom": 4.06, "band_gap_eV": 2.89, "gap_is_direct": false, "least_direct_gap_eV": 2.92, "density_g_per_cm3": 1.29, "volume_Å3_per_atom": 9.57, "magnetic_order": "none", "covalent_groups_of_non_metals_per_formula_unit": {"C3H7NS": 1}, "dimensions_of_bonding": 0, "is_polar": false, "nearest_neighbours_Å": {"C–H": 1.09, "C–N": 1.32, "C–S": 1.67}, "neighbours": {"C1 and C2": "3 H at 1.09 Å and 1 N at 1.45 Å", "C3": "1 H at 1.09 Å, 1 N at 1.32 Å and 1 S at 1.67 Å (N–C–S 128°)", "H1, H2, H3, H4, H5, H6 and H7": "1 C at 1.09 Å", "N": "3 C (1 at 1.32 and 2 at 1.45 Å)", "S": "1 C at 1.67 Å"}, "lowest_mixture_of_other_formulas": [{"formula": "(NH4)2S", "space_group": "Fm-3m", "share_of_atoms": 0.344, "formation_energy_eV_per_atom": -0.377, "structure_is_from": "OQMD"}, {"formula": "CH4", "space_group": "I-43m", "share_of_atoms": 0.312, "formation_energy_eV_per_atom": -0.258, "structure_is_from": "the Materials Project"}, {"formula": "C", "share_of_atoms": 0.188}, {"formula": "(NH4)2S5", "space_group": "P2_1/c", "share_of_atoms": 0.156, "formation_energy_eV_per_atom": -0.3, "structure_is_from": "the Materials Project"}], "energy_above_that_mixture_meV_per_atom": 141}, "measured": ["Measured at 90 K: a = 4.749 Å, b = 5.971 Å and c = 17.017 Å (Borrmann et al., Journal of the Chemical Society, Perkin Transactions 2, 2000; COD 7203855). The relaxed volume is 4.8% smaller. In the measured cell, the relaxed fractional coordinates put every atom but H within 0.20 Å of its measured place, and every H within 0.33 Å. A measured place of H is often rough, above all where it was found with X-rays, which hardly see H and put it too near the atom that it is bonded to."], "notes_on_the_results": {"notes": ["The strongest bonds, judged by their lengths, form separate C₃H₇NS groups, and the shortest contact between those is H–H at 2.38 Å. Between atoms other than H it is C–S at 3.55 Å.", "No other structure of this formula was found to lie lower.", "No moments survive from a start with parallel spins.", "The band gap is indirect, from Γ to a point near k = (0, 0.4, 0). The least direct gap lies at a point near k = (0, 0.37, 0). Here k is in the reciprocal axes of the conventional cell."]}, "run_times": {"relaxation_and_ground_state": ["The learned potential PET-MAD, first guess at the structure, which DFT may not use (48 atoms): 25 s on 4 vCPUs (AMD EPYC).", "r²SCAN+rVV10 single point (48 atoms, 18 k-points, spin-polarised): 14 s on 16 vCPUs (AMD EPYC).", "r²SCAN+rVV10 relaxation, 2 runs (48 atoms): 17 s (100 k-points, 2 steps) and 37 s (18 k-points, 16 steps) on 16 vCPUs (AMD EPYC).", "r²SCAN+rVV10 single point with band energies, 3 runs (48 atoms, 24 k-points): from 10 s (bands at 22 k-points) to 17 s (bands at 45 k-points) on 16 vCPUs (AMD EPYC), summing to 37 s.", "Together these used 30 vCPU-minutes."]}}